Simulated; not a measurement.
{"formula": "BaSn5", "space_group": "P6/mmm", "property": "relaxed structure and ground state", "method": {"name": "vdW-DF3-opt2", "program": "VASP 6.6.1", "in_general": "The crystal is relaxed with density functional theory in VASP, a plane-wave PAW code, using vdW-DF3-opt2, a nonlocal van der Waals functional, with spin. DFT starts from a learned potential's guess (PET-MAD or PET-OMat) where that lies near the starting structure, and from the starting structure too where the guess goes far. A few collinear magnetic orders are tried wherever a moment survives, and the relaxation keeps the starting symmetry unless such an order lowers it. All this is at 0 K, for perfectly ordered crystals, without zero-point energy, spin–orbit coupling or a Hubbard U. VASP gives the energies, forces and stresses, and our own optimiser moves the atoms and the cell, with the stress corrected for the finite cutoff."}, "values": {"volume_Å3_per_atom": 29.91, "density_g_per_cm3": 6.76, "formation_energy_eV_per_atom": -0.354, "band_gap_eV": 0.0, "magnetic_order": "none"}, "structure": {"cell": {"a": 5.414, "c": 7.07}, "sites": [["Ba", "1a", 0, 0, 0], ["Sn", "1b", 0, 0, 0.5], ["Sn", "4h", "1/3", "2/3", 0.2878]], "relaxed_in": "vdW-DF3-opt2", "starting_structure": "a calculated one from the Materials Project", "before_relaxation": {"space_group": "P6/mmm", "cell": {"a": 5.387, "c": 7.313}, "sites": [["Ba", "1a", 0, 0, 0], ["Sn", "1b", 0, 0, 0.5], ["Sn", "4h", "1/3", "2/3", 0.296]]}}, "notes_on_the_results": {"notes": ["Relaxed BaSn₅: space group P6/mmm, 6 atoms in the primitive cell, 29.91 Å³ per atom, 6.76 g/cm³", "Neighbours: Ba has 14 Sn (2 at 3.53 and 12 at 3.73 Å). Sn1 has 12 Sn at 3.47 Å and 2 Ba at 3.53 Å. Sn2 has 7 Sn (1 at 3.00, 3 at 3.13 and 3 at 3.47 Å) and 3 Ba at 3.73 Å.", "Formation energy: −0.354 eV per atom, from bcc Ba (space group Im-3m) and white Sn (space group I4_1/amd; vdW-DF3-opt2 puts this form 13 meV per atom lower than grey Sn).", "Magnetism: no moments survive from a start with parallel spins.", "Band gap (vdW-DF3-opt2): none, so it is a metal. The density of states at the Fermi level, averaged over about 0.1 eV, is 0.55 per eV per atom."]}, "run_times": {"this_calculation": ["VASP, vdW-DF3-opt2 single point, 2 runs (6 atoms): 36 s (48 k-points, spin-polarised, light settings) and 98 s (384 k-points) on 16 vCPUs (AMD EPYC).", "The learned potential PET-OMat, finite-difference Hessian to precondition DFT's relaxation, 2 runs (6 atoms): 12 to 15 s each on 4 vCPUs (AMD EPYC).", "VASP, vdW-DF3-opt2 relaxation, 2 runs (6 atoms, 4 steps): 5.6 min (384 k-points) and 8.6 min (144 k-points) on 16 vCPUs (AMD EPYC).", "VASP, vdW-DF3-opt2 single point with band energies (6 atoms, 384 k-points, bands at 78 k-points): 1.8 min on 16 vCPUs (Intel Xeon).", "Together these used 4.9 vCPU-hours."]}}